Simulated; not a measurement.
{"formula": "Ti3GeO8", "space_group": "C222", "property": "point defect", "of": {"defect": "Ge on Ti's site", "site": ["Ti", "2a", 0, 0, 0]}, "method": {"name": "r²SCAN supercell at one k-point, searched from several starting structures in PBEsol, relaxed in VASP, given its energies by single points in our DFT code, corrected for its size, and set against HSE06's band edges", "program": "VASP 6.6.1 for the supercells' structures, with our DFT code for their energies, our DFT code for the band edges and the permittivity, and pydefect 0.10.1 for the correction", "known_error": "This sort of defect wasn't checked systematically, but donors' levels deeper than 0.1 eV were 0.4 eV from measured ones on average, and anion vacancies' 0.6 eV, and localised holes were up to 0.8 eV too deep; formation energies were 0.5 eV off for Schottky and Frenkel pairs, nearly all in halides, and a like calculation of neutral oxygen vacancies was 0.8 eV off. All those tests but the oxygen vacancies' had VASP's energies for the supercells, and not our DFT code's. The cells weren't relaxed again in our DFT code, which would usually change the energies only slightly."}, "notes": ["An electron that might trap itself beside it wasn't sought. Only the nearest neighbours are listed, so longer bonds may be left out. In such a compound of Ti, HSE06's gap may be too wide as well as too narrow, and the levels' depths err with it. The edges' error also passes into the formation energies of charged states, and of those with a shallow or localised carrier.", "The remaining notes are on the crystal's structure and ground state.", "The gap in r²SCAN is typically 20 to 30% too narrow, by our tests."], "values": {"host_band_gap_eV": 3.96, "stable_charges": null, "transition_levels": [{"charges": "+3/+2", "above_valence_band_eV": null, "below_conduction_band_eV": null}, {"charges": "+2/+1", "above_valence_band_eV": null, "below_conduction_band_eV": null}, {"charges": "+1/0", "above_valence_band_eV": null, "below_conduction_band_eV": null}], "formation_energy_with_fermi_level_at_valence_band_top_eV": {"+3": null, "+2": null, "+1": null, "0": 0.32}, "formation_energy_with_fermi_level_in_mid_gap_eV": 0.32, "growth_for_these_energies": {"favours_the_defect": "most", "chemical_potentials_from_elements_at_0_K_eV": {"Ge": -3.25, "Ti": -7.78}, "in_equilibrium_with": ["the phases into which the crystal would decompose, in its place", "solid GeO₂ from the Materials Project", "solid TiO₂ from the Materials Project"]}, "unpaired_electrons": {"+3": null, "+2": 0, "+1": 1, "0": 0}}, "structure": {"cell": {"a": 5.296, "b": 9.565, "c": 5.297}, "sites": [["Ti", "2a", 0, 0, 0], ["Ti", "4k", 0.25, 0.25, 0.7498], ["Ge", "2c", 0.5, 0, 0.5], ["O", "4g", 0, 0.2047, 0], ["O", "4h", 0, 0.301, 0.5], ["O", "8l", 0.2472, 0.4593, 0.7456]], "relaxed_in": "r²SCAN", "starting_structure": "a calculated one from the Alexandria database"}, "ground_state": {"method": "r²SCAN", "program": "our DFT code", "energy_above_hull_meV_per_atom": 30, "magnetic_order": "none"}, "notes_on_the_results": {"notes": ["Charges from +4 to −2 were calculated, in a supercell of 72 atoms whose images lie 9.6 Å apart. There, at one mean-value k-point, away from Γ, VASP relaxed 23 defect structures with PBEsol, and then, with r²SCAN, the best at each charge that the defect held. A relaxation stops, often at its first step in the second functional, once it is predicted to gain under 4 meV more in the first or 8 meV in the second, and that gain is counted. One that runs out of steps may have up to 50 meV left. The size correction (after Kumagai and Oba) uses a static permittivity of 21 to 34 by axis. Of two sites it is on the one that is lowest at a charge of 0, by 0.01 eV in PBEsol. Its other charges were started only there, and on another site its levels may differ.", "Aligned by the mean electrostatic potential, HSE06's valence-band top lies 0.69 eV below r²SCAN's, and its conduction-band bottom 0.50 eV above r²SCAN's, whose gap is 2.77 eV with the supercell's settings. Unless it is said below, a deep level stays put while those edges move, so its depth changes by that edge's shift.", "The formation energies and levels are from single points in our DFT code with r²SCAN, at the same k-point, on the structures that VASP relaxed: the perfect cell's and the defect's at charges of +4, +3, +2, +1 and 0, and also as the trapped hole distorts it. The elements' energies are our DFT code's too, as the chemical potentials are. The structures, the spins, the orbitals that decide which states count and the relaxation that follows a capture are VASP's. So are r²SCAN's own gap and band edges above, and the energy by which the perfect crystal traps a carrier, which therefore compares only roughly with the energies here.", "At a charge of 0, it has 6 O at 1.89 Å, where Ti had 6 O at 1.95 Å. At a charge of +3, with one unpaired electron and 77% of the atoms' spin on two O, it has 5 O at 1.75 to 1.92 Å, where Ti had 6 O at 1.95 Å (of which 1 O is now 2.73 Å away), and lies 0.5 Å off the site, and one O atom has moved 1.4 Å off its site, and two O have formed a bond of 1.36 Å. At a charge of +1 the defect has the localised hole. 69% of its orbital is on one O, with 6% on another O nearby. The first O's 2 bonds to Ge, of 1.90 Å, lengthen by 0.06 Å, and its bond to Ti, of 2.01 Å, lengthens by 0.28 Å. The O moves 0.21 Å relative to those neighbours.", "These energies put the crystal 30 meV per atom above its competing phases of other formulas, which is within the functional's error, so it is taken as level with them, which narrows the chemical potentials' range or fixes them.", "The closed shell at a charge of +2 came out unstable beside a stable open one, from whose structure it wasn't started. So a lower form or spin of it may have been missed, and its energy and levels aren't settled. A hole traps itself beside it by 0.68 eV, and in the perfect crystal by 0.54 eV, both by VASP, so the defect hardly binds it, and the energy and levels at a charge of +1 aren't counted.", "These numbers aren't settled, and are only for information. With the Fermi level at the valence-band top, the formation energy came out at −0.83 eV at a charge of +2 and −0.39 eV at +1. A localised carrier's energy is from an orbital of the distorted cell without it, and moves with its band edge from r²SCAN to HSE06.", "O₂ is taken as no richer than at 1000 K and 1 bar, and all else is at 0 K. With the Fermi level near enough to the valence-band top its energy is below zero, so it would form until it had pushed the Fermi level back.", "With two or more holes, this defect may have a lower structure than the search found, since the atoms around it can then bond or move in more ways than were tried. So the values that this is likeliest to change aren't given, and the others are for the structures that were found."]}, "run_times": {"this_property": ["Our DFT code, r²SCAN single point, 8 runs: from 13 s (12 atoms, 72 k-points) to 38 s (72 atoms, 1 k-point, spin-polarised, charged cell) on 4 vCPUs (Intel Xeon), summing to 3.1 min.", "Our DFT code, HSE06 single point with band energies (12 atoms, 90 k-points, bands at 4 k-points): 68 s on 16 vCPUs (AMD EPYC).", "Our DFT code, r²SCAN single point with band energies, 2 runs (12 atoms, 162 k-points): 10 s (bands at 4 k-points) and 33 s (bands at 16 k-points) on 4 vCPUs.", "Our DFT code, r²SCAN DFPT Γ-point phonons, permittivity and Born charges with their ground state (12 atoms, 5×5×5 k-mesh, further k-points of its own for the field's response): 3.0 min on 4 vCPUs (Intel Xeon Platinum 8488C).", "pydefect, finite-size charge corrections, 28 runs: 2 to 5 s each on 4 vCPUs, summing to 73 s.", "Its runs, timed or not, include those on the perfect crystal, and any on an element, but not those behind its hull of competing phases."]}}